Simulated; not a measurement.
{"material": "amorphous Hf₀.₉Sr₀.₁O₁.₉ on monolayer MoS₂", "family": "amorphous insulators on monolayer channels", "design": {"channel": "MoS2", "host": "Hf", "guest": "Sr", "share": 0.1, "nitrogen": 0}, "what": "one periodic stack of amorphous Hf₀.₉Sr₀.₁O₁.₉ and monolayer MoS₂, with two interfaces", "formula": "Hf34Mo12Sr4H8O76S24", "method": "A stack is periodic, with one perfect trigonal prismatic sheet of 12 formula units between the two faces of a film of the insulator. The film was melted and quenched alone by the learned potential PET-MAD, with every mass set to 25 u, and four hydrogens on each face, which extra anions balance (two H₂O in an oxide). Restraints kept it within 21 Å, the anions apart, and each hydrogen on an anion near its face. That potential, with D3's dispersion, laid the sheet on the film and set the stack's height. Then r²SCAN+rVV10 relaxed its atoms for up to about eight steps at Γ, and r²SCAN at one other k-point lined up the sheet and the film's middle by the potentials at their atoms. The insulator's edges are medians over 6 cells of the glass alone, which PET-MAD quenched and r²SCAN relaxed. They are from PBE0 with 1/ε∞ of exact exchange, in one snapshot of PET-MAD's zero-point and 300 K vibrations. The sheet is cut from the 2H crystal, as r²SCAN+rVV10 relaxes that. Its edges are the free sheet's in HSE06, each moved as spin–orbit coupling moves r²SCAN's. The code is our DFT code, but for the crystal, the spin–orbit shifts and the glass's ε∞, which are VASP's.", "check_against_measurements": {"summary": "This method failed its check, against 20 barriers for holes by photoemission on MoS₂ and WS₂ of one or more layers. A change of insulator was 1.31 eV off (root mean square), where 0.5 was allowed and predicting no change gives 1.28. The values were 1.0 eV off, and the worst, one each of TiO₂ and ZnO, 2.5 eV. Three changes of channel on silica were 0.95 eV off, against 0.57. Six conduction edges by internal photoemission were from 0.4 eV too low to 1.4 eV too high. These figures are from before hydrogen was tethered to the anions in the melt. The channel's gap, which the barrier for electrons subtracts, is unchecked, as are the density, the permittivity and the bonds.", "properties": {}}, "caveats": ["The barriers rest on the dipoles of the film's faces, which the potential and the assumed amount of hydrogen set, and the standard errors leave that out. The potential feels no long-range field, and nothing keeps a film unpolarised. So a stack's barriers are for the film's middle, between faces whose own can differ by 2 eV. An insulator that is grown on a sheet may meet it quite differently, and its screening of the sheet's gap isn't included.", "A stack has a gap if r²SCAN gives it over 0.3 eV at its one k-point. The others are averaged in, and the mean is unsound if they are the majority.", "By our own rule, a cell is partly crystallised if its cations' strongest Bragg peak is over half a perfect crystal's. Glassy ones have 0.15 to 0.4 of it, and some lie between.", "The hybrid's gaps of these glasses can miss those of real films by about 2 eV either way. Silica's is 9.9 eV against a measured 8.9 (Afanas'ev and Stesmans, 2000).", "The quick quench leaves defects in some films, such as molecules of water, or silicon with under four anions."], "against_photoemission": "This very pair wasn't compared. In the check's HfO₂ on multilayer MoS₂, the barrier for holes is 0.19 eV above the median of 2 series of measurements (whose values span 0.2 eV). This design may miss by another amount.", "this_stack": {"electron_barrier_ev": 2.917, "hole_barrier_ev": 1.124, "r2scan_gap_at_one_k_point_ev": 2.105}, "mean_of_all_stacks": {"electron_barrier_ev": 2.773, "hole_barrier_ev": 1.268, "percent_with_a_gap": 100.0}, "partly_crystallised": false, "strongest_bragg_peak_of_the_cations": 0.366, "closest_pair_across_without_hydrogen": {"atoms": "S–O", "angstrom": 2.89}, "hydrogens_on_no_anion": 0, "oxygens_with_two_or_more_hydrogens": 1, "quench_ps": 14.7, "structure_from_learned_potential": {"lattice_angstrom": [[11.0, 0.0, 0.0], [-5.5, 9.526, 0.0], [0.0, 0.0, 23.641]], "sites_fractional": [["Mo", 0.1718, 0.6529, 0.0604], ["S", 0.8362, 0.32, 0.9937], ["S", 0.8363, 0.3197, 0.1249], ["Mo", 0.3382, 0.9863, 0.0604], ["S", 0.0034, 0.6503, 0.9959], ["S", 0.0036, 0.6523, 0.1261], ["Mo", 0.1711, 0.1515, 0.0592], ["S", 0.8372, 0.8172, 0.9933], ["S", 0.8356, 0.8191, 0.1252], ["Mo", 0.3371, 0.4867, 0.0597], ["S", 0.0047, 0.1523, 0.9929], ["S", 0.0029, 0.1501, 0.1229], ["Mo", 0.5033, 0.8192, 0.0596], ["S", 0.1708, 0.4869, 0.9938], ["S", 0.1702, 0.4856, 0.1253], ["Mo", 0.5056, 0.3193, 0.0604], ["S", 0.172, 0.986, 0.9946], ["S", 0.1708, 0.9868, 0.1259], ["Mo", 0.6696, 0.6516, 0.0595], ["S", 0.3388, 0.3188, 0.9951], ["S", 0.3371, 0.3197, 0.1252], ["Mo", 0.8358, 0.9838, 0.0583], ["S", 0.5033, 0.6527, 0.9936], ["S", 0.504, 0.6534, 0.1253], ["Mo", 0.6699, 0.1527, 0.0595], ["S", 0.3368, 0.8199, 0.9943], ["S", 0.3382, 0.8197, 0.1261], ["Mo", 0.8348, 0.4851, 0.0603], ["S", 0.5034, 0.1526, 0.9943], ["S", 0.505, 0.1529, 0.1261], ["Mo", 0.0038, 0.8192, 0.0603], ["S", 0.6697, 0.4853, 0.9942], ["S", 0.6702, 0.4872, 0.1261], ["Mo", 0.0037, 0.3199, 0.059], ["S", 0.6689, 0.9856, 0.9934], ["S", 0.6714, 0.9863, 0.1248], ["O", 0.147, 0.0996, 0.7524], ["Hf", 0.2988, 0.2321, 0.595], ["Hf", 0.6433, 0.4883, 0.5586], ["O", 0.5205, 0.3738, 0.6351], ["Hf", 0.473, 0.7413, 0.5845], ["Hf", 0.6592, 0.8278, 0.7754], ["O", 0.9815, 0.2504, 0.6787], ["Hf", 0.1177, 0.9409, 0.6928], ["O", 0.142, 0.2691, 0.5656], ["O", 0.3658, 0.6242, 0.6527], ["Hf", 0.9096, 0.2076, 0.3697], ["O", 0.8883, 0.7978, 0.303], ["O", 0.0634, 0.8293, 0.7678], ["O", 0.1041, 0.9134, 0.3751], ["O", 0.4648, 0.7407, 0.3027], ["Hf", 0.001, 0.7147, 0.3225], ["O", 0.9028, 0.5499, 0.2726], ["Hf", 0.9508, 0.1261, 0.5986], ["O", 0.3005, 0.3986, 0.8704], ["Hf", 0.4297, 0.3583, 0.3509], ["Hf", 0.2931, 0.5315, 0.8175], ["O", 0.3584, 0.0882, 0.5954], ["Hf", 0.5665, 0.9145, 0.3424], ["Hf", 0.5156, 0.056, 0.593], ["O", 0.8128, 0.2436, 0.3101], ["Hf", 0.404, 0.5001, 0.4684], ["O", 0.2125, 0.6563, 0.7513], ["O", 0.5203, 0.8769, 0.4219], ["O", 0.9772, 0.4675, 0.5368], ["O", 0.9441, 0.6003, 0.397], ["Hf", 0.9793, 0.4238, 0.2767], ["O", 0.9099, 0.8012, 0.6841], ["O", 0.5766, 0.1721, 0.5166], ["O", 0.0899, 0.5348, 0.6546], ["O", 0.6338, 0.4958, 0.3667], ["O", 0.3016, 0.1634, 0.3113], ["O", 0.8715, 0.5358, 0.6854], ["O", 0.9028, 0.1703, 0.5199], ["Hf", 0.9625, 0.5784, 0.6042], ["Hf", 0.6673, 0.3631, 0.687], ["O", 0.3533, 0.4387, 0.752], ["O", 0.0661, 0.8064, 0.8814], ["O", 0.1756, 0.4214, 0.4641], ["O", 0.3125, 0.2936, 0.4317], ["Hf", 0.3174, 0.0214, 0.3529], ["O", 0.2986, 0.9341, 0.7059], ["O", 0.4847, 0.702, 0.811], ["O", 0.5136, 0.2435, 0.7596], ["O", 0.954, 0.5671, 0.7913], ["O", 0.9961, 0.2928, 0.2211], ["O", 0.5655, 0.3354, 0.2794], ["O", 0.6143, 0.9885, 0.7494], ["Hf", 0.4598, 0.0366, 0.7561], ["Sr", 0.7378, 0.9138, 0.4754], ["Hf", 0.0572, 0.5178, 0.4436], ["O", 0.8492, 0.7959, 0.4281], ["O", 0.4283, 0.544, 0.3898], ["O", 0.176, 0.5772, 0.2679], ["O", 0.8393, 0.6658, 0.5772], ["O", 0.0644, 0.4138, 0.3552], ["O", 0.324, 0.4156, 0.2968], ["O", 0.3469, 0.9285, 0.8197], ["O", 0.875, 0.3106, 0.4394], ["Hf", 0.9407, 0.9463, 0.3608], ["O", 0.1203, 0.7775, 0.6307], ["Hf", 0.001, 0.4597, 0.7325], ["Hf", 0.3386, 0.8017, 0.466], ["O", 0.2037, 0.6168, 0.864], ["Hf", 0.1615, 0.7455, 0.8233], ["O", 0.7654, 0.9847, 0.3639], ["Hf", 0.7552, 0.5835, 0.4284], ["Sr", 0.015, 0.9777, 0.8385], ["O", 0.4814, 0.022, 0.3177], ["O", 0.2416, 0.6578, 0.3994], ["Hf", 0.162, 0.2708, 0.7183], ["Sr", 0.1717, 0.2141, 0.2436], ["O", 0.1004, 0.3756, 0.7754], ["Hf", 0.8586, 0.6657, 0.7522], ["O", 0.631, 0.7395, 0.6986], ["Hf", 0.4089, 0.1762, 0.4744], ["O", 0.7916, 0.7638, 0.8025], ["O", 0.2942, 0.3611, 0.6539], ["O", 0.753, 0.1534, 0.6023], ["O", 0.1223, 0.0986, 0.6448], ["O", 0.4695, 0.2078, 0.3952], ["Hf", 0.2964, 0.5698, 0.3293], ["Hf", 0.7991, 0.2889, 0.5225], ["O", 0.4564, 0.8789, 0.6414], ["O", 0.7493, 0.3936, 0.5987], ["Hf", 0.7776, 0.8039, 0.6218], ["O", 0.8192, 0.0133, 0.8156], ["Hf", 0.1148, 0.2224, 0.4823], ["Sr", 0.0554, 0.8665, 0.497], ["O", 0.7974, 0.2982, 0.7328], ["O", 0.0156, 0.133, 0.3216], ["O", 0.6168, 0.5982, 0.486], ["O", 0.5797, 0.6183, 0.601], ["O", 0.576, 0.1454, 0.6748], ["O", 0.6685, 0.8733, 0.5726], ["O", 0.4327, 0.888, 0.5398], ["O", 0.9766, 0.086, 0.4303], ["Hf", 0.7572, 0.1229, 0.6886], ["O", 0.3881, 0.652, 0.5091], ["Hf", 0.2616, 0.7332, 0.6731], ["O", 0.4373, 0.3562, 0.5281], ["O", 0.6476, 0.5146, 0.7283], ["O", 0.135, 0.698, 0.4909], ["O", 0.7355, 0.4443, 0.49], ["O", 0.9266, 0.9461, 0.566], ["O", 0.2042, 0.8403, 0.2942], ["O", 0.3176, 0.9727, 0.4455], ["O", 0.8234, 0.9889, 0.665], ["Hf", 0.4822, 0.5267, 0.684], ["O", 0.2134, 0.1131, 0.5112], ["H", 0.6635, 0.4067, 0.2844], ["H", 0.5624, 0.2459, 0.283], ["H", 0.9082, 0.2055, 0.2226], ["H", 0.2472, 0.7978, 0.272], ["H", 0.2974, 0.3984, 0.9109], ["H", 0.0456, 0.7663, 0.9188], ["H", 0.8028, 0.0902, 0.8215], ["H", 0.4838, 0.2945, 0.7835]]}, "structure_after_r2scan": {"lattice_angstrom": [[11.0, 0.0, 0.0], [-5.5, 9.526, 0.0], [0.0, 0.0, 23.641]], "sites_fractional": [["Mo", 0.1704, 0.6271, 0.0556], ["S", 0.8362, 0.2935, 0.9888], ["S", 0.8348, 0.2927, 0.1203], ["Mo", 0.3367, 0.96, 0.0561], ["S", 0.0032, 0.6263, 0.9901], ["S", 0.0031, 0.6261, 0.1219], ["Mo", 0.1699, 0.126, 0.0561], ["S", 0.8366, 0.7925, 0.9892], ["S", 0.8356, 0.7928, 0.1215], ["Mo", 0.3364, 0.4603, 0.0554], ["S", 0.004, 0.1263, 0.9891], ["S", 0.0016, 0.1257, 0.1208], ["Mo", 0.5025, 0.7929, 0.0553], ["S", 0.1696, 0.4608, 0.9895], ["S", 0.1697, 0.46, 0.1213], ["Mo", 0.5041, 0.2931, 0.056], ["S", 0.1705, 0.9607, 0.9902], ["S", 0.1697, 0.9595, 0.1225], ["Mo", 0.6692, 0.6262, 0.0554], ["S", 0.337, 0.2919, 0.9904], ["S", 0.3372, 0.294, 0.1219], ["Mo", 0.8358, 0.9588, 0.055], ["S", 0.5025, 0.6264, 0.9891], ["S", 0.5029, 0.6268, 0.1216], ["Mo", 0.6693, 0.1261, 0.0548], ["S", 0.3361, 0.7939, 0.9893], ["S", 0.3367, 0.793, 0.122], ["Mo", 0.8359, 0.4599, 0.0554], ["S", 0.5022, 0.1262, 0.9894], ["S", 0.5043, 0.1263, 0.1219], ["Mo", 0.0032, 0.7933, 0.0559], ["S", 0.6691, 0.4593, 0.9893], ["S", 0.6704, 0.4606, 0.1218], ["Mo", 0.003, 0.2937, 0.0551], ["S", 0.669, 0.9589, 0.9889], ["S", 0.6697, 0.9597, 0.1211], ["O", 0.1719, 0.1137, 0.7506], ["Hf", 0.2959, 0.2381, 0.5972], ["Hf", 0.6431, 0.4934, 0.5602], ["O", 0.5205, 0.3771, 0.6361], ["Hf", 0.4777, 0.7539, 0.5853], ["Hf", 0.6675, 0.8387, 0.7736], ["O", 0.9785, 0.2579, 0.6806], ["Hf", 0.1349, 0.954, 0.6878], ["O", 0.1388, 0.2755, 0.5677], ["O", 0.3719, 0.6341, 0.6536], ["Hf", 0.9082, 0.2155, 0.3727], ["O", 0.8907, 0.8057, 0.3038], ["O", 0.0743, 0.8389, 0.7637], ["O", 0.1017, 0.9198, 0.3772], ["O", 0.4617, 0.754, 0.3071], ["Hf", 0.0012, 0.7226, 0.3264], ["O", 0.9069, 0.5571, 0.2764], ["Hf", 0.9469, 0.1323, 0.6006], ["O", 0.3046, 0.4118, 0.872], ["Hf", 0.4281, 0.3666, 0.3528], ["Hf", 0.2994, 0.543, 0.816], ["O", 0.3324, 0.0796, 0.6147], ["Hf", 0.568, 0.9321, 0.3428], ["Hf", 0.5007, 0.0624, 0.5997], ["O", 0.8122, 0.2489, 0.3121], ["Hf", 0.4039, 0.5091, 0.4711], ["O", 0.2196, 0.6599, 0.7539], ["O", 0.5179, 0.8972, 0.4221], ["O", 0.9728, 0.4701, 0.5377], ["O", 0.9438, 0.6091, 0.4013], ["Hf", 0.9804, 0.4292, 0.2788], ["O", 0.9224, 0.8179, 0.6819], ["O", 0.5617, 0.183, 0.5254], ["O", 0.0945, 0.5425, 0.6559], ["O", 0.6331, 0.503, 0.368], ["O", 0.2951, 0.1693, 0.3139], ["O", 0.8767, 0.5447, 0.6857], ["O", 0.8998, 0.1759, 0.5215], ["Hf", 0.9678, 0.5879, 0.6052], ["Hf", 0.6702, 0.3719, 0.689], ["O", 0.3567, 0.4447, 0.7522], ["O", 0.0527, 0.7985, 0.8802], ["O", 0.1758, 0.4298, 0.4679], ["O", 0.312, 0.3011, 0.4338], ["Hf", 0.3161, 0.0294, 0.3547], ["O", 0.308, 0.9345, 0.711], ["O", 0.4937, 0.7122, 0.8102], ["O", 0.5197, 0.2568, 0.7629], ["O", 0.9598, 0.5775, 0.7908], ["O", 0.9907, 0.2975, 0.2198], ["O", 0.5609, 0.3367, 0.2813], ["O", 0.6121, 0.9954, 0.7532], ["Hf", 0.4617, 0.048, 0.762], ["Sr", 0.7347, 0.92, 0.4753], ["Hf", 0.0548, 0.5238, 0.4478], ["O", 0.8448, 0.8013, 0.4278], ["O", 0.4256, 0.5498, 0.392], ["O", 0.1777, 0.5777, 0.2678], ["O", 0.8423, 0.6723, 0.5772], ["O", 0.0652, 0.4208, 0.3576], ["O", 0.3253, 0.4261, 0.2983], ["O", 0.3433, 0.9405, 0.8251], ["O", 0.8719, 0.3166, 0.4419], ["Hf", 0.9393, 0.9544, 0.3613], ["O", 0.1286, 0.7852, 0.6321], ["Hf", 0.0023, 0.4625, 0.7327], ["Hf", 0.3376, 0.8119, 0.4685], ["O", 0.2104, 0.6253, 0.8649], ["Hf", 0.1643, 0.7506, 0.8235], ["O", 0.7648, 0.9932, 0.3665], ["Hf", 0.7524, 0.5888, 0.4302], ["Sr", 0.0299, 0.9883, 0.8326], ["O", 0.4811, 0.0373, 0.3167], ["O", 0.2389, 0.6651, 0.4028], ["Hf", 0.1641, 0.2758, 0.718], ["Sr", 0.1714, 0.2276, 0.2459], ["O", 0.1044, 0.3825, 0.7759], ["Hf", 0.8695, 0.6803, 0.7497], ["O", 0.636, 0.7467, 0.6986], ["Hf", 0.4082, 0.1876, 0.4748], ["O", 0.8018, 0.7767, 0.8012], ["O", 0.2951, 0.3719, 0.6538], ["O", 0.7459, 0.1586, 0.6043], ["O", 0.1149, 0.1114, 0.6476], ["O", 0.4694, 0.2163, 0.3958], ["Hf", 0.2956, 0.5788, 0.3323], ["Hf", 0.793, 0.2924, 0.5261], ["O", 0.465, 0.8885, 0.6439], ["O", 0.753, 0.403, 0.6004], ["Hf", 0.7819, 0.8109, 0.622], ["O", 0.8425, 0.0344, 0.804], ["Hf", 0.1138, 0.2298, 0.4852], ["Sr", 0.0531, 0.8747, 0.4958], ["O", 0.7977, 0.3064, 0.7346], ["O", 0.013, 0.1411, 0.3225], ["O", 0.6163, 0.6044, 0.4874], ["O", 0.5829, 0.6255, 0.6019], ["O", 0.5746, 0.1526, 0.6789], ["O", 0.6725, 0.8811, 0.5726], ["O", 0.4272, 0.8981, 0.5435], ["O", 0.9793, 0.0933, 0.4318], ["Hf", 0.7541, 0.1279, 0.6909], ["O", 0.3969, 0.6693, 0.5082], ["Hf", 0.268, 0.7392, 0.676], ["O", 0.4338, 0.3656, 0.5307], ["O", 0.6538, 0.5265, 0.7275], ["O", 0.1346, 0.7052, 0.4956], ["O", 0.7279, 0.444, 0.4907], ["O", 0.9305, 0.9554, 0.567], ["O", 0.2047, 0.8426, 0.2983], ["O", 0.3149, 0.9825, 0.4473], ["O", 0.8192, 0.9945, 0.6658], ["Hf", 0.485, 0.5335, 0.6843], ["O", 0.2164, 0.1209, 0.5151], ["H", 0.6588, 0.4074, 0.2872], ["H", 0.5562, 0.2466, 0.2874], ["H", 0.9023, 0.2109, 0.2231], ["H", 0.2476, 0.8003, 0.2758], ["H", 0.2756, 0.4136, 0.9103], ["H", 0.9702, 0.7223, 0.8973], ["H", 0.8281, 0.1113, 0.8136], ["H", 0.4864, 0.3098, 0.7838]]}, "definitions": "The barrier for holes is the channel's valence edge less the insulator's, and that for electrons is the insulator's conduction edge less the channel's. By our own rule, the glass's valence edge passes over one filled level for every 20 anions, which in oxides usually puts it 0.2 to 0.7 eV under the highest, and with nitrogen can put it further. Its conduction edge passes over up to as many empty levels that are spread over fewer than ten atoms.", "run_times": ["r²SCAN and HSE06 on the channel in our DFT code, 2 runs (3 to 12 atoms): 8 to 30 s each on 16 vCPUs (AMD EPYC, Intel Xeon).", "melt, quench and vibrations of the glass with PET-MAD, 6 runs (99 atoms): 795 to 2,281 s each on 4 vCPUs (AMD EPYC, Intel Xeon).", "r²SCAN relaxation of the glass in our DFT code, 6 runs (99 atoms): 167 to 501 s each on 16 vCPUs (AMD EPYC, Intel Xeon).", "levels of the glass in our DFT code, once with HSE06 and twice with dielectric-dependent PBE0, 6 runs (99 atoms): 521 to 1,054 s each on 16 vCPUs (AMD EPYC).", "melt and quench of the film with PET-MAD, 16 runs (122 atoms): 1,901 to 2,333 s each on 4 vCPUs (AMD EPYC).", "relaxation of the sheet on the film with PET-MAD and D3, 16 runs (158 atoms): 383 to 559 s each on 4 vCPUs (AMD EPYC).", "r²SCAN+rVV10 relaxation of the stack in our DFT code, 15 runs (158 atoms): 84 to 326 s each on 16 vCPUs (AMD EPYC, Intel Xeon).", "r²SCAN+rVV10 relaxation of the stack in our DFT code, with no result as it stopped with an error, 2 runs: 316 to 386 s each on 16 vCPUs (AMD EPYC, Intel Xeon)."]}